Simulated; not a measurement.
{"series": "Core levels after adsorption of MeOH on the bare nonpolar faces of hexagonal semiconductors", "what_changes": "the compound", "about": "These values are gathered from the members' own records, and the series may have further members that aren't given here. A pair of members is compared in the methods that have both. The methods disagree on it if two put it in opposite orders, each by more than any stated margin, and it's otherwise too close to tell if one is within that margin. Signs are counted likewise. A percentage is null where the mean size is within the margin. Agreement between methods doesn't show that they're right.", "quantities": [{"quantity": "O 1s binding energy from the clean face's vacuum level, in eV", "methods_and_checks": ["Plane-wave PAW DFT in VASP 6.6.1, as the difference of total energies with and without a core hole, corrected on a surface for the hole's periodic images. Each functional takes the same structure, which r²SCAN+rVV10 in our DFT code relaxed, mostly from a learned potential's proposal. Each element's binding energies are tied to one measured line, so the functionals' agreement on their size shows little, and it's their changes between members that test them. The runs have a frozen core, and on our test molecules r²SCAN's 2p shifts of Al, Si, P and S were on average 6 to 7% larger than all-electron PySCF's, by up to 0.6 eV, and some metals' were off by as large a share or more. A small shift whose initial- and final-state parts nearly cancel can be off by a larger one. A member with unlike atoms of an element gives the sort that its note names. Unless the quantity names an element, that atom can be of another element from one member to the next, as the one that binds comes first. Outside metals each face has its own zero, its vacuum level, so a change of binding energy between faces includes that of their potentials, and spectra wouldn't show it as it stands. Members can differ in their site and coverage, and their own records have the known errors."], "members": [{"member": "bare 4H-SiC(11-20)", "note": "1s of O in MeOH, bonded to H and C, and to Si of the surface", "r²SCAN": 539.25, "HSE06": 539.22, "PBEsol": 539.24}, {"member": "bare AlN(10-10)", "note": "1s of O in MeOH, bonded to H and C, and to Al of the surface; its sort is unchecked against measurements", "r²SCAN": 539.89, "HSE06": 539.88, "PBEsol": 539.85}, {"member": "bare GaN(10-10)", "note": "1s of O in MeOH, bonded to H and C, and to Ga of the surface; its sort is unchecked against measurements", "r²SCAN": 539.48, "HSE06": 539.48, "PBEsol": 539.45}, {"member": "bare wurtzite ZnO(10-10)", "note": "1s of O in MeOH, bonded to H and C, and to Zn of the surface", "r²SCAN": 538.07, "HSE06": 538.08, "PBEsol": 538.08}], "agreement": {"margin": 0.1, "all methods": {"on_each_member's_sign": {"agree": 4, "disagree": 0}, "on_each_pair's_order": {"agree": 6, "disagree": 0}}, "HSE06 against r²SCAN": {"on_each_member's_sign": {"agree": 4, "disagree": 0}, "on_each_pair's_order": {"agree": 6, "disagree": 0}, "mean_difference": -0.0075, "mean_absolute_difference_as_percent_of_the_mean_size": 0.0, "mean_absolute_difference_in_changes_between_members_as_percent_of_their_mean_size": 2.3}, "PBEsol against r²SCAN": {"on_each_member's_sign": {"agree": 4, "disagree": 0}, "on_each_pair's_order": {"agree": 6, "disagree": 0}, "mean_difference": -0.0175, "mean_absolute_difference_as_percent_of_the_mean_size": 0.0, "mean_absolute_difference_in_changes_between_members_as_percent_of_their_mean_size": 3.0}}}, {"quantity": "shift from free MeOH's O bonded to H and C, in eV", "methods_and_checks": ["Plane-wave PAW DFT in VASP 6.6.1, as the difference of total energies with and without a core hole, corrected on a surface for the hole's periodic images. Each functional takes the same structure, which r²SCAN+rVV10 in our DFT code relaxed, mostly from a learned potential's proposal. Each element's binding energies are tied to one measured line, so the functionals' agreement on their size shows little, and it's their changes between members that test them. The runs have a frozen core, and on our test molecules r²SCAN's 2p shifts of Al, Si, P and S were on average 6 to 7% larger than all-electron PySCF's, by up to 0.6 eV, and some metals' were off by as large a share or more. A small shift whose initial- and final-state parts nearly cancel can be off by a larger one. A member with unlike atoms of an element gives the sort that its note names. Unless the quantity names an element, that atom can be of another element from one member to the next, as the one that binds comes first. Outside metals each face has its own zero, its vacuum level, so a change of binding energy between faces includes that of their potentials, and spectra wouldn't show it as it stands. Members can differ in their site and coverage, and their own records have the known errors."], "members": [{"member": "bare 4H-SiC(11-20)", "note": "1s of O in MeOH, bonded to H and C, and to Si of the surface; counted from free MeOH's O bonded to H and C", "r²SCAN": 0.14, "HSE06": 0.12, "PBEsol": 0.06}, {"member": "bare AlN(10-10)", "note": "1s of O in MeOH, bonded to H and C, and to Al of the surface; counted from free MeOH's O bonded to H and C; its sort is unchecked against measurements", "r²SCAN": 0.79, "HSE06": 0.78, "PBEsol": 0.67}, {"member": "bare GaN(10-10)", "note": "1s of O in MeOH, bonded to H and C, and to Ga of the surface; counted from free MeOH's O bonded to H and C; its sort is unchecked against measurements", "r²SCAN": 0.38, "HSE06": 0.38, "PBEsol": 0.27}, {"member": "bare wurtzite ZnO(10-10)", "note": "1s of O in MeOH, bonded to H and C, and to Zn of the surface; counted from free MeOH's O bonded to H and C", "r²SCAN": -1.03, "HSE06": -1.02, "PBEsol": -1.1}], "agreement": {"margin": 0.1, "all methods": {"on_each_member's_sign": {"agree": 3, "disagree": 0, "too_close_to_tell": 1}, "on_each_pair's_order": {"agree": 6, "disagree": 0}}, "HSE06 against r²SCAN": {"on_each_member's_sign": {"agree": 4, "disagree": 0}, "on_each_pair's_order": {"agree": 6, "disagree": 0}, "mean_difference": -0.005, "mean_absolute_difference_as_percent_of_the_mean_size": 1.7, "mean_absolute_difference_in_changes_between_members_as_percent_of_their_mean_size": 1.8}, "PBEsol against r²SCAN": {"on_each_member's_sign": {"agree": 3, "disagree": 0, "too_close_to_tell": 1}, "on_each_pair's_order": {"agree": 6, "disagree": 0}, "mean_difference": -0.095, "mean_absolute_difference_as_percent_of_the_mean_size": 16.2, "mean_absolute_difference_in_changes_between_members_as_percent_of_their_mean_size": 3.2}}}, {"quantity": "C 1s binding energy from the clean face's vacuum level, in eV", "methods_and_checks": ["Plane-wave PAW DFT in VASP 6.6.1, as the difference of total energies with and without a core hole, corrected on a surface for the hole's periodic images. Each functional takes the same structure, which r²SCAN+rVV10 in our DFT code relaxed, mostly from a learned potential's proposal. Each element's binding energies are tied to one measured line, so the functionals' agreement on their size shows little, and it's their changes between members that test them. The runs have a frozen core, and on our test molecules r²SCAN's 2p shifts of Al, Si, P and S were on average 6 to 7% larger than all-electron PySCF's, by up to 0.6 eV, and some metals' were off by as large a share or more. A small shift whose initial- and final-state parts nearly cancel can be off by a larger one. A member with unlike atoms of an element gives the sort that its note names. Unless the quantity names an element, that atom can be of another element from one member to the next, as the one that binds comes first. Outside metals each face has its own zero, its vacuum level, so a change of binding energy between faces includes that of their potentials, and spectra wouldn't show it as it stands. Members can differ in their site and coverage, and their own records have the known errors."], "members": [{"member": "bare 4H-SiC(11-20)", "note": "1s of C in MeOH, bonded to 3 H and O; its own record has a doubt. Its energy was slow to settle, probably as electrons drifted into a level that the hole pulls down, so every functional's value may include some or all of that transfer.", "HSE06": 292.24, "PBEsol": 292.06}, {"member": "bare AlN(10-10)", "note": "1s of C in MeOH, bonded to 3 H and O; its sort is unchecked against measurements", "r²SCAN": 292.29, "HSE06": 292.38, "PBEsol": 292.13}, {"member": "bare GaN(10-10)", "note": "1s of C in MeOH, bonded to 3 H and O; its sort is unchecked against measurements", "r²SCAN": 292.16, "HSE06": 292.22, "PBEsol": 292.0}, {"member": "bare wurtzite ZnO(10-10)", "note": "1s of C in MeOH, bonded to 3 H and O", "r²SCAN": 291.81, "HSE06": 291.89, "PBEsol": 291.67}]}, {"quantity": "shift from free MeOH's C bonded to 3 H and O, in eV", "methods_and_checks": ["Plane-wave PAW DFT in VASP 6.6.1, as the difference of total energies with and without a core hole, corrected on a surface for the hole's periodic images. Each functional takes the same structure, which r²SCAN+rVV10 in our DFT code relaxed, mostly from a learned potential's proposal. Each element's binding energies are tied to one measured line, so the functionals' agreement on their size shows little, and it's their changes between members that test them. The runs have a frozen core, and on our test molecules r²SCAN's 2p shifts of Al, Si, P and S were on average 6 to 7% larger than all-electron PySCF's, by up to 0.6 eV, and some metals' were off by as large a share or more. A small shift whose initial- and final-state parts nearly cancel can be off by a larger one. A member with unlike atoms of an element gives the sort that its note names. Unless the quantity names an element, that atom can be of another element from one member to the next, as the one that binds comes first. Outside metals each face has its own zero, its vacuum level, so a change of binding energy between faces includes that of their potentials, and spectra wouldn't show it as it stands. Members can differ in their site and coverage, and their own records have the known errors."], "members": [{"member": "bare 4H-SiC(11-20)", "note": "1s of C in MeOH, bonded to 3 H and O; counted from free MeOH's C bonded to 3 H and O; its own record has a doubt. Its energy was slow to settle, probably as electrons drifted into a level that the hole pulls down, so every functional's value may include some or all of that transfer.", "HSE06": -0.28, "PBEsol": -0.42}, {"member": "bare AlN(10-10)", "note": "1s of C in MeOH, bonded to 3 H and O; counted from free MeOH's C bonded to 3 H and O; its sort is unchecked against measurements", "r²SCAN": -0.22, "HSE06": -0.15, "PBEsol": -0.35}, {"member": "bare GaN(10-10)", "note": "1s of C in MeOH, bonded to 3 H and O; counted from free MeOH's C bonded to 3 H and O; its sort is unchecked against measurements", "r²SCAN": -0.35, "PBEsol": -0.48}, {"member": "bare wurtzite ZnO(10-10)", "note": "1s of C in MeOH, bonded to 3 H and O; counted from free MeOH's C bonded to 3 H and O", "r²SCAN": -0.69, "HSE06": -0.63, "PBEsol": -0.81}]}, {"quantity": "shift from the substrate's own line, of a surface atom that the species has changed, in eV", "methods_and_checks": ["Plane-wave PAW DFT in VASP 6.6.1, as the difference of total energies with and without a core hole, corrected on a surface for the hole's periodic images. Each functional takes the same structure, which r²SCAN+rVV10 in our DFT code relaxed, mostly from a learned potential's proposal. Each element's binding energies are tied to one measured line, so the functionals' agreement on their size shows little, and it's their changes between members that test them. The runs have a frozen core, and on our test molecules r²SCAN's 2p shifts of Al, Si, P and S were on average 6 to 7% larger than all-electron PySCF's, by up to 0.6 eV, and some metals' were off by as large a share or more. A small shift whose initial- and final-state parts nearly cancel can be off by a larger one. A member with unlike atoms of an element gives the sort that its note names. Unless the quantity names an element, that atom can be of another element from one member to the next, as the one that binds comes first. Outside metals each face has its own zero, its vacuum level, so a change of binding energy between faces includes that of their potentials, and spectra wouldn't show it as it stands. Members can differ in their site and coverage, and their own records have the known errors."], "members": [{"member": "bare 4H-SiC(11-20)", "note": "2p3/2 of surface Si bonded to 3 C, and to O of the species", "r²SCAN": 0.21, "HSE06": 0.22, "PBEsol": 0.17}, {"member": "bare AlN(10-10)", "note": "2p3/2 of surface Al bonded to 3 N, and to O of the species; its sort is unchecked against measurements", "r²SCAN": 0.64, "HSE06": 0.67, "PBEsol": 0.61}, {"member": "bare GaN(10-10)", "note": "2p3/2 of surface Ga bonded to 3 N, and to O of the species; its sort is unchecked against measurements", "r²SCAN": 0.51, "HSE06": 0.55, "PBEsol": 0.48}, {"member": "bare wurtzite ZnO(10-10)", "note": "2p3/2 of surface Zn bonded to 3 O, and to O of the species", "r²SCAN": 0.19, "HSE06": 0.2, "PBEsol": 0.2}], "agreement": {"margin": 0.1, "all methods": {"on_each_member's_sign": {"agree": 4, "disagree": 0}, "on_each_pair's_order": {"agree": 5, "disagree": 0, "too_close_to_tell": 1}}, "HSE06 against r²SCAN": {"on_each_member's_sign": {"agree": 4, "disagree": 0}, "on_each_pair's_order": {"agree": 5, "disagree": 0, "too_close_to_tell": 1}, "mean_difference": 0.0225, "mean_absolute_difference_as_percent_of_the_mean_size": 5.8, "mean_absolute_difference_in_changes_between_members_as_percent_of_their_mean_size": 6.7}, "PBEsol against r²SCAN": {"on_each_member's_sign": {"agree": 4, "disagree": 0}, "on_each_pair's_order": {"agree": 5, "disagree": 0, "too_close_to_tell": 1}, "mean_difference": -0.0225, "mean_absolute_difference_as_percent_of_the_mean_size": 7.1, "mean_absolute_difference_in_changes_between_members_as_percent_of_their_mean_size": 9.1}}}]}